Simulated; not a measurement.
{"formula": "Fe2TiSi", "space_group": "Fm-3m", "property": "point defect", "of": {"defect": "As on Si's site"}, "method": {"name": "DD-RSH-CAM supercell at one k-point, with the atoms held where r²SCAN left them after a search in PBEsol, and corrected for its size", "program": "VASP 6.6.1, with our DFT code for the band gap and the permittivities, and pydefect 0.10.1 for the correction", "known_error": "Seventeen donors' levels were 0.19 eV from measured ones on average, but the six deeper than 0.1 eV were 0.4 off and the worst 1.7."}, "notes": ["Charges from +1 to −1 were calculated, in a supercell of 64 atoms whose images lie 9.8 Å apart. There, at one mean-value k-point, away from Γ, VASP relaxed eight defect structures with PBEsol, and then, with r²SCAN, the best at each charge that the defect held. A relaxation stops, often at its first step in the second functional, once it is predicted to gain under 4 meV more in the first or 8 meV in the second, and that gain is counted. One that runs out of steps may have up to 50 meV left. The size correction (after Kumagai and Oba) uses a static permittivity of 49.", "The remaining notes are on the crystal's structure and ground state.", "In an intermetallic compound, boride, carbide or silicide of a transition metal, the gap in r²SCAN can be too wide as well as too narrow."], "caution": "Some of these results are doubtful; see the notes after them.", "values": {"host_band_gap_eV": 1.8, "stable_charges": null, "transition_levels": null}, "structure": {"cell": {"a": 5.644}, "sites": [["Fe", "8c", 0.25, 0.25, 0.25], ["Ti", "4a", 0, 0, 0], ["Si", "4b", 0.5, 0.5, 0.5]], "relaxed_in": "r²SCAN", "starting_structure": "a calculated one from the Materials Cloud three-dimensional crystals database, as copied in the data set Massive Atomic Diversity"}, "ground_state": {"method": "r²SCAN", "program": "our DFT code", "energy_above_hull_meV_per_atom": 0, "magnetic_order": "none"}, "notes_on_the_results": {"notes": ["VASP then ran DD-RSH-CAM on two of the defect's structures and on the perfect cell, with the atoms held. Those are the states that were stable in r²SCAN or might become so, and the hybrid hasn't tested any other charge. The valence-band top is the perfect cell's highest level, moved by r²SCAN's step from its k-point to the true top, and the gap of 1.8 eV is DD-RSH-CAM's by our DFT code. DD-RSH-CAM's share of exact exchange falls from 100% at short range to 4% at long range, which is the inverse of the crystal's electronic permittivity, and is half way between at 0.3 Å. Where a band edge is made of d levels whose shell isn't full, DD-RSH-CAM's gap can be far too wide: by 1 to 3 eV in the monoxides from MnO to NiO (Liu et al., 2020, J. Phys.: Condens. Matter 32, 015502). In our tests it is 0.7 eV too wide in TiO₂, whose shell is empty, and in LiCoO₂, whose cobalt has no moment, it is 6.5 eV where HSE06 gives 4.2.", "The defect seems to be neutral at every Fermi level, with no level found in the gap. No positive state was found to be stable in the gap. No negative state was found to be stable in the gap.", "Counting from the valence-band top, the study from r²SCAN's energies, in HSE06's gap of 1.9 eV, has (+1/0) shallow, under 0.01 eV from the conduction-band bottom by a hydrogen-like model.", "At a charge of 0, with one unpaired electron, it has 8 Fe at 2.46 Å and 6 Ti at 2.84 Å, where Si had 8 Fe at 2.44 Å and 6 Ti at 2.82 Å.", "At a charge of 0, DD-RSH-CAM leaves a force of 1.4 eV/Å, net of any in the perfect cell, on an atom, so that state might gain up to some tenths of an eV by relaxing. At a charge of 0 a carrier has a wide orbital, which in so small a cell gains up to 0.09 eV too much by exchange with itself, so it may be bound that much less.", "At a charge of 0 the host's own atoms have taken moments in the hybrid, which the runs without spin lack. That can make it far too stable, so these levels and energies can't be trusted. At a charge of −1 the extra electrons spread widely from each of the search's usual starting structures that settled in PBEsol, whose conduction band lies too low. So three distorted starting structures were relaxed again at a k-point where that band lies 0.17 eV higher. None gave a settled structure with those electrons localised in the gap. A DX centre isn't ruled out.", "In our runs such a defect very seldom keeps an odd electron at every Fermi level, so another stable charge and its level may well have been missed. Only the nearest neighbours are listed, so longer bonds may be left out."]}, "run_times": {"this_property": ["Our DFT code, r²SCAN DFPT permittivity and Born charges with their ground state (4 atoms, 8×8×8 k-mesh, further k-points of its own for the field's response): 12 s on 4 vCPUs (AMD EPYC).", "Our DFT code, RPA@r²SCAN dielectric matrix at one q-point with its ground state (4 atoms, 2×2×2 k-mesh, 404 empty bands, 150 eV screening cutoff): 3 s on 4 vCPUs (AMD EPYC).", "Our DFT code, DD-RSH-CAM single point (4 atoms, 7×7×7 k-mesh): 16 s on 16 vCPUs (AMD EPYC).", "Our DFT code, DD-RSH-CAM's screened stand-in single point with band energies (4 atoms, 7×7×7 k-mesh, bands at 1 k-point): 25 s on 16 vCPUs (AMD EPYC).", "Our DFT code, r²SCAN single point (4 atoms, 6×6×6 k-mesh): 4 s on 4 vCPUs (AMD EPYC).", "Our DFT code, HSE06 single point with band energies (4 atoms, 7×7×7 k-mesh, bands at 1 k-point): 14 s on 16 vCPUs (AMD EPYC).", "Our DFT code, r²SCAN single point with band energies (4 atoms, 432 k-points, bands at 4 k-points): 4 s on 4 vCPUs (AMD EPYC).", "Our DFT code, r²SCAN DFPT Γ-point phonons, permittivity and Born charges with their ground state (4 atoms, 8×8×8 k-mesh, further k-points of its own for the field's response): 17 s on 4 vCPUs (AMD EPYC).", "pydefect, finite-size charge corrections, 8 runs: 2 to 3 s each on 4 vCPUs (AMD EPYC), summing to 17 s.", "Its runs, timed or not, include those on the perfect crystal, and the semilocal search for the defect's structures."]}}